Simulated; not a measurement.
{"formula": "NdC6N9", "space_group": "Cmcm", "property": "orbital make-up of the electronic states", "method": {"name": "r²SCAN, with Löwdin's projections of the states", "program": "our DFT code", "known_error": "In our tests on 61 crystals, our DFT code and VASP agreed within 0.05 eV on a centre and 1 point on a share nine times in ten, but another choice of orbitals often changes a share by 10 to 60% of itself, and typically moves a centre by 0.1 eV, or by 0.3 for an early metal's d and 0.7 for a metal's p."}, "notes": ["Our DFT code projects the states on free atoms' orbitals, made orthogonal by Löwdin's method, and our own script averages over energy, so counts and shares are approximate.", "A shell's centre is the mean energy of the middle 80% of its filled states, over all its element's atoms, and its marks are the means around their 10% and 90% points. Its count includes its share of the bonds, so a formally empty shell has one too.", "What a shell has below the lowest energy that is counted, as in the 2s bands of N, O and F, is left out, so its count can be short.", "Energies are from the valence-band top, and states are counted down to −12 eV. A shell may have gaps between its marks, so its centre is a mean and needn't be a level. Weight in a distant band can pull a mark far out, and the centre too.", "The shares of the highest filled and the lowest empty state are means over any states that are degenerate with them. Those within 0.3 eV can differ, since a flatter band nearby can outweigh that state.", "The rest of the states lies in shells that aren't named, such as most elements' outer s, or in no orbital, as between the atoms. Most metals' empty p shells aren't projected on, so their neighbours' counts and shares take in part of that weight.", "The d shell of Nd is wide enough to take in part of the neighbours' states, so its weight in the filled states can be too high.", "The remaining notes are on the crystal's structure and ground state.", "Nd is calculated as trivalent, with its 4f electrons held in the core, so their moment and levels are left out. Its PAW file is pslibrary's, regenerated with an added f projector that was set by agreement with VASP.", "The gap in r²SCAN is usually too narrow, but the 4f levels that are left out, above all Pr's and Tb's, can really lie inside a wide gap, and make the real one narrower still."], "structure": {"cell": {"a": 7.855, "b": 11.582, "c": 10.272}, "sites": [["Nd", "4c", 0, 0.2138, 0.25], ["C", "8g", 0.1425, 0.9144, 0.25], ["C", "16h", 0.1435, 0.3554, 0.5499], ["N", "4c", 0, 0.9713, 0.25], ["N", "8f", 0, 0.3419, 0.011], ["N", "8g", 0.2255, 0.3686, 0.25], ["N", "16h", 0.2218, 0.1361, 0.0964]], "relaxed_in": "r²SCAN", "starting_structure": "a measured one from the Crystallography Open Database"}, "values": {"filled_shells": {"Nd 5d": {"electrons_per_atom": 1.3, "centre_eV": -4.11, "lower_mark_eV": -5.3, "upper_mark_eV": -1.4}, "C 2p": {"electrons_per_atom": 2.1, "centre_eV": -4.54, "lower_mark_eV": -9.7, "upper_mark_eV": -2.2}, "N 2p": {"electrons_per_atom": 3.7, "centre_eV": -3.39, "lower_mark_eV": -8.2, "upper_mark_eV": -0.5}}, "shares_within_0.3_eV_of_the_valence_band_top_percent": {"N 2p": 96, "C 2p": 2, "the rest": 1}, "shares_within_0.3_eV_of_the_conduction_band_bottom_percent": {"Nd 5d": 41, "C 2p": 34, "N 2p": 16, "the rest": 9}, "shares_of_the_highest_filled_state_percent": {"N 2p": 97, "C 2p": 1, "Nd 5d": 1, "the rest": 1}, "shares_of_the_lowest_empty_state_percent": {"Nd 5d": 41, "C 2p": 32, "N 2p": 16, "the rest": 11}}, "ground_state": {"method": "r²SCAN", "program": "our DFT code", "energy_above_hull_meV_per_atom": 279, "magnetic_order_without_4f_moments": "none"}, "run_times": {"this_property": ["Our DFT code, r²SCAN single point with density of states (32 atoms, 48 k-points, 486-point k-mesh for the density of states): 56 s on 16 vCPUs (AMD EPYC)."]}}